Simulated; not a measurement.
{"formula": "NbClF8", "space_group": "Pcca", "property": "effective masses", "method": {"name": "r²SCAN+rVV10 without spin–orbit coupling or phonons, as the bare bands' conductivity masses, averaged over each edge's carriers at 300 K", "program": "The DFT code and BoltzTraP2 26.3.1"}, "notes": ["A carrier's mass is the harmonic mean over directions.", "The distance to the next band is the least at one k-point, among the states within 0.1 eV of the edge.", "A density-of-states mass gives the effective density of states at 300 K, and can lie under the conductivity mass where a band isn't parabolic.", "Coordinates of k are in the reciprocal axes of the conventional cell.", "The remaining notes are on the crystal's structure and ground state.", "In a crystal of molecules, the gap in r²SCAN+rVV10 was typically 35 to 45% narrower than by G₀W₀ in our tests."], "values": {"electron_mass_mₑ": 7.5, "electron_masses_by_direction_mₑ": {"along a": 4.3, "along c": 7.5, "along b": 26}, "electron_density_of_states_mass_mₑ": 6.6, "effective_density_of_conduction_states_at_300_K_per_cm3": 4.3e+20, "conduction_bottom_at": "zone-boundary point k = (0, 0.5, 0)", "distance_to_the_next_conduction_band_eV": 0.0, "hole_mass_mₑ": 25, "hole_masses_by_direction_mₑ": {"along a": 14, "along b": 40, "along c": 45}, "hole_density_of_states_mass_mₑ": 17, "effective_density_of_valence_states_at_300_K_per_cm3": 1.8e+21, "valence_top_at": "zone-boundary point k = (0, 0.5, 0)", "distance_to_the_next_valence_band_eV": 0.0}, "structure": {"cell": {"a": 9.671, "b": 5.774, "c": 10.319}, "sites": [["Nb", "4c", 0, 0.398, 0.25], ["Cl", "4d", 0.25, 0, 0.0337], ["F", "8f", 0.1007, 0.3702, 0.4054], ["F", "8f", 0.1168, 0.1441, 0.1805], ["F", "8f", 0.1206, 0.3806, 0.685], ["F", "8f", 0.1478, 0.1121, 0.9285]], "relaxed_in": "r²SCAN+rVV10", "starting_structure": "a measured one from the Crystallography Open Database"}, "ground_state": {"method": "r²SCAN+rVV10", "program": "dft", "energy_above_hull_meV_per_atom": 0, "magnetic_order": "none"}, "notes_on_the_results": {"notes": ["The remaining notes are on the crystal's structure and ground state.", "Its volume ends 5% smaller than in the measured structure from which it began. The calculation leaves out thermal and zero-point expansion."], "on_the_method": {"known_error": "We have no test on crystals of molecules or on bands as narrow as its electrons' and holes', whose masses depend strongly on the functional, and whose real carriers often hop as small polarons."}}, "run_times": {"this_property": ["r²SCAN+rVV10 single point with band energies, 5 runs (40 atoms, 16 k-points): from 8 s (bands at 24 k-points) to 2.2 min (bands at 320 k-points) on 16 vCPUs, summing to 5.5 min.", "r²SCAN+rVV10 single point with band energies (40 atoms, 16 k-points, bands at 1 k-point): 19 s on 4 vCPUs (Intel Xeon).", "BoltzTraP2, band interpolation and Boltzmann transport (40 atoms, 8 bands, 201 irreducible k-points): 3 s on 4 vCPUs (AMD EPYC).", "Together these used 89 vCPU-minutes."]}}